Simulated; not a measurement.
{"formula": "Fe2Ni9Ga", "space_group": "P4/mmm", "property": "relaxed structure and formation energy", "method": {"name": "r²SCAN", "program": "dft", "known_error": "On magnetic metals in our tests, it missed measured formation enthalpies by 0.08 eV per atom and volumes by 2% on average. Its competing phases and elements may have used any of our builds. Put on one zero, their energies agreed within 0.13 meV per atom in nine of ten, but about one magnetic run in fifty ended in another state."}, "notes": ["A learned potential took the relaxation's first steps, and DFT finished it. No distortion of lower symmetry was looked for, except any that an order of spins or orbitals brings, so the crystal may be unstable against one.", "The hull is built from a list of measured and predicted phases of these elements, in the same method. Most of those were relaxed by a learned potential and then loosely by DFT, which in a few left the potential's cell as it was.", "In our tests the cohesive energies of 22 transition metals missed by 0.4 eV per atom on average, and a compound carries its elements' errors in proportion.", "The states at the Fermi level are averaged over about 0.1 eV.", "A label such as Ni1 counts that element's sites, in the structure's order.", "The formation energy is relative to ferromagnetic bcc Fe, ferromagnetic fcc Ni and α-Ga.", "Our list of phases has no other structure of this formula, so none was compared.", "r²SCAN puts the magnetic metals Cr, Fe and Co too low in energy beside many of their compounds, so one that has been made can seem unstable, most of all where that element is among its competing phases. In our tests, the formation energies of CoSb, Co₂P, Zr₂Co, HfCo₂, FeGe, FeSi and Cr₃Si lay about 0.1 to 0.2 eV per atom above measured ones, but those of Pt's alloys with Cr or Fe (CrPt₃, FePt, FePt₃ and Fe₃Pt) lay about as far below.", "r²SCAN can give a metal moments that are too large, or that the real one lacks, and can choose the wrong order."], "structure": {"cell": {"a": 3.524, "c": 10.558}, "sites": [["Fe", "2g", 0, 0, 0.3335], ["Ni", "1c", 0.5, 0.5, 0], ["Ni", "2e", 0, 0.5, 0.5], ["Ni", "2h", 0.5, 0.5, 0.3344], ["Ni", "4i", 0, 0.5, 0.1701], ["Ga", "1a", 0, 0, 0]], "relaxed_in": "r²SCAN", "before_relaxation": {"source": "a calculated one from the Alexandria database", "space_group": "P4/mmm", "cell": {"a": 3.557, "c": 10.651}, "sites": [["Fe", "2g", 0, 0, 0.3336], ["Ni", "1c", 0.5, 0.5, 0], ["Ni", "2e", 0, 0.5, 0.5], ["Ni", "2h", 0.5, 0.5, 0.3348], ["Ni", "4i", 0, 0.5, 0.1711], ["Ga", "1a", 0, 0, 0]]}}, "values": {"formation_energy_eV_per_atom": -0.182, "energy_above_hull_meV_per_atom": 0, "cohesive_energy_eV_per_atom": 4.69, "band_gap_eV": 0.0, "states_at_fermi_level_per_eV_per_atom": 0.49, "unenhanced_sommerfeld_coefficient_mJ_per_K2_per_mol_of_atoms": 1.15, "density_g_per_cm3": 8.99, "volume_Å3_per_atom": 10.93, "magnetic_order": "ferromagnetic", "kind_of_order_is_decided_in_this_method": true, "net_moment_μB_per_formula_unit": 11.68, "dimensions_of_bonding": 3, "is_polar": false, "nearest_neighbours_Å": {"Fe–Ni": 2.47, "Ni–Ni": 2.47, "Ni–Ga": 2.49}, "neighbours": {"Fe": "12 Ni (4 at 2.47 and 8 at 2.49 Å) [cuboctahedron]", "Ni1": "4 Ga at 2.49 Å and 8 Ni at 2.52 Å [cuboctahedron]", "Ni2": "8 Ni (4 at 2.48 and 4 at 2.49 Å) and 4 Fe at 2.49 Å [cuboctahedron]", "Ni3": "8 Ni (4 at 2.47 and 4 at 2.48 Å) and 4 Fe at 2.49 Å [cuboctahedron]", "Ni4": "2 Fe at 2.47 Å, 8 Ni (2 at 2.47, 4 at 2.49 and 2 at 2.52 Å) and 2 Ga at 2.52 Å [cuboctahedron]", "Ga": "12 Ni (4 at 2.49 and 8 at 2.52 Å) [cuboctahedron]"}, "shortest_distances_of_other_pairs_Å": {"Fe–Fe": 3.52, "Fe–Ga": 3.52, "Ga–Ga": 3.52}, "lowest_mixture_of_other_formulas": [{"formula": "Fe3Ni12Ga", "space_group": "P4/mmm", "share_of_atoms": 0.8, "formation_energy_eV_per_atom": -0.169, "structure_is_from": "Alexandria"}, {"formula": "FeNi9Ga2", "space_group": "P4/mmm", "share_of_atoms": 0.2, "formation_energy_eV_per_atom": -0.231, "structure_is_from": "the Materials Project"}], "energy_above_that_mixture_meV_per_atom": 0}, "notes_on_the_results": {"notes": ["The relaxed crystal is itself among the listed phases, one from Alexandria."]}, "run_times": {"relaxation_and_ground_state": ["The learned potential PET-OMat, first guess at the structure, which DFT may not use (12 atoms): 8 s on 4 vCPUs (AMD EPYC).", "r²SCAN single point, 7 runs (12 atoms): from 12 s (324 k-points, light settings) to 30 s (324 k-points, spin-polarised, light settings) on 4 vCPUs (AMD EPYC), summing to 2.5 min.", "r²SCAN single point, 13 runs (spin-polarised): from 14 s (24 atoms, 162 k-points, light settings) to 65 s (48 atoms, 96 k-points, light settings) on 16 vCPUs (AMD EPYC), summing to 6.6 min.", "r²SCAN relaxation, 3 runs (spin-polarised): from 17 s (12 atoms, 288 k-points, 5 steps) to 31 s (24 atoms, 144 k-points, 4 steps) on 16 vCPUs (AMD EPYC), summing to 72 s.", "r²SCAN single point with band energies (12 atoms, 726 k-points, bands at 164 k-points, spin-polarised): 27 s on 16 vCPUs (AMD EPYC).", "Together these used 2.4 vCPU-hours."]}}